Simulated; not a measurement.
{"formula": "Mg3ZnO4", "space_group": "P-43m", "property": "point defect", "of": {"defect": "F on O's site"}, "method": {"name": "r²SCAN supercell at one k-point, searched from several starting structures in PBEsol, corrected for its size, and set against HSE06's band edges", "program": "VASP 6.6.1, with our DFT code for the band edges and the permittivity, and pydefect 0.10.1 for the correction"}, "notes": ["Charges from +1 to −1 were calculated, in a supercell of 72 atoms whose images lie 10.2 Å apart. There, at one mean-value k-point, away from Γ, VASP relaxed eleven defect structures with PBEsol, and then, with r²SCAN, the best at each charge that the defect held. A relaxation stops, often at its first step in the second functional, once it is predicted to gain under 4 meV more in the first or 8 meV in the second, and that gain is counted. One that runs out of steps may have up to 50 meV left. The size correction (after Kumagai and Oba) uses a static permittivity of 6.3.", "The remaining notes are on the crystal's structure and ground state.", "The gap in r²SCAN is typically 20 to 30% too narrow, by our tests."], "caution": "Some of these results are doubtful; see the notes after them.", "values": {"host_band_gap_eV": 4.45, "stable_charges": [1, 0], "further_charges_may_be_stable": true, "transition_levels": [{"charges": "+1/0", "above_valence_band_eV": null, "below_conduction_band_eV": null}], "formation_energy_with_fermi_level_at_valence_band_top_eV": {"+1": -2.47, "0": null}, "formation_energy_with_fermi_level_in_mid_gap_eV": -0.25, "growth_for_these_energies": {"favours_the_defect": "most", "chemical_potentials_from_elements_at_0_K_eV": {"F": -4.42, "O": -3.27}, "in_equilibrium_with": ["the phases into which the crystal would decompose, in its place", "elemental Zn", "solid MgO from the Materials Project", "solid ZnO from the Materials Project", "solid MgF₂ from the Materials Project"]}, "unpaired_electrons": {"+1": 0, "0": 1}}, "structure": {"cell": {"a": 4.557}, "sites": [["Mg", "3c", 0, 0.5, 0.5], ["Zn", "1a", 0, 0, 0], ["O", "4e", 0.2518, 0.2518, 0.2518]], "relaxed_in": "r²SCAN", "starting_structure": "a calculated one from the Alexandria database"}, "ground_state": {"method": "r²SCAN", "program": "our DFT code", "energy_above_hull_meV_per_atom": 107, "magnetic_order": "none"}, "notes_on_the_results": {"notes": ["Aligned by the mean electrostatic potential, HSE06's valence-band top lies 0.87 eV below r²SCAN's, and its conduction-band bottom 0.23 eV above r²SCAN's, whose gap is 3.36 eV with the supercell's settings. Unless it is said below, a deep level stays put while those edges move, so its depth changes by that edge's shift.", "It isn't known whether the defect can turn negative.", "At a charge of +1, it has 3 Mg at 2.04 Å and 1 Zn at 2.45 Å, where O had 3 Mg at 1.97 Å and 1 Zn at 1.99 Å. At a charge of 0 the defect has the localised electron. 33% of its orbital is on one Zn, with 29% in all on three O and 7% on one F nearby. The Zn's 3 bonds to O, of 1.91 Å, lengthen by 0.09 Å. The Zn moves 0.27 Å relative to those neighbours. Farther out, one F at 2.45 Å moves most, by 0.45 Å.", "These energies put the crystal 107 meV per atom above its competing phases of other formulas, so it is taken as level with them, which narrows the chemical potentials' range or fixes them.", "The following capture's numbers are only for information, and aren't settled, since the energy of one of its two charges isn't. At a charge of 0 the defect can capture a hole from the valence-band top, which frees 4.06 eV. The atoms then move, by 2.7 amu^½ Å in mass-weighted distance, and give 1.11 eV to phonons, so the emission peaks at 2.95 eV. Of that relaxation, 0.32 eV is the correction for the cell's size, mostly for the ions' polarisation beyond it. The motion and its forces are only those within the cell. By the forces that set off that motion, the phonons' mean energy is 51 meV, and so the Huang–Rhys factor is 22. That makes the band 0.56 eV wide at half its height in the cold, and 0.65 eV at 300 K. The two states' parabolas cross 2.0 eV up, which is the classical barrier to capture without light. Any error in HSE06's gap passes into these energies.", "At a charge of −1 the extra electrons spread widely from each of the search's usual starting structures that settled in PBEsol, whose conduction band lies too low. So four distorted starting structures were relaxed again at a k-point where that band lies 0.90 eV higher. The lowest structure that kept those electrons localised was relaxed in r²SCAN at the usual k-point, and kept them there too.", "At a charge of 0 the electron is loosely trapped. In our tests such ones came out up to 1.1 eV deeper than in HSE06, so that charge's energy and levels aren't settled.", "These numbers aren't settled, and are only for information. With the Fermi level at the valence-band top, the formation energy came out at 1.59 eV at a charge of 0. A localised carrier's energy is from an orbital of the distorted cell without it, and moves with its band edge from r²SCAN to HSE06. Counted from the valence-band top, the runs put the level (+1/0) at 4.06 eV.", "With the Fermi level at the valence-band top, the formation energy is 7.10 eV at a charge of −1. By these runs that charge is never stable, and in a larger cell the defect may not keep it.", "F₂ and O₂ are taken as no richer than at 1000 K and 1 bar, and all else is at 0 K. With the Fermi level less than 2.47 eV above the valence-band top its energy is below zero, so it would form until it had pushed the Fermi level back. No growth is in equilibrium with so unstable a crystal. Its own atoms' chemical potentials are on average 0.11 eV higher than those that are used, and one element's may be many times that, which would shift the formation energies, but not the levels.", "Only the nearest neighbours are listed, so longer bonds may be left out. HSE06 often makes so wide a gap too narrow, by a few tenths of an eV or, in the widest, by over 2 eV, so levels may lie further from one edge or both than is given, and one just inside the true gap may be missed. The edges' error also passes into the formation energies of charged states, and of those with a shallow or localised carrier.", "The remaining notes are on the crystal's structure and ground state.", "Another structure of this formula, one from the Materials Project in space group Pm-3m, lies 85 meV per atom below the crystal."], "on_the_method": {"known_error": "Twenty donors' levels were 0.15 eV from measured ones on average, but the seven deeper than 0.1 eV were 0.4 off and the worst 1.4; formation energies were 0.5 eV off for Schottky and Frenkel pairs, nearly all in halides, and a like calculation of neutral oxygen vacancies was 0.8 eV off."}}, "run_times": {"this_property": ["Our DFT code, r²SCAN single point (8 atoms, 5×5×5 k-mesh): 5 s on 4 vCPUs (AMD EPYC).", "Our DFT code, HSE06 single point with band energies (8 atoms, 54 k-points, bands at 1 k-point): 9 s on 16 vCPUs (AMD EPYC).", "Our DFT code, r²SCAN single point with band energies (8 atoms, 256 k-points, bands at 4 k-points): 7 s on 4 vCPUs (AMD EPYC).", "Our DFT code, r²SCAN DFPT Γ-point phonons, permittivity and Born charges with their ground state (8 atoms, 5×5×5 k-mesh, further k-points of its own for the field's response): 24 s on 4 vCPUs (AMD EPYC).", "pydefect, finite-size charge corrections, 14 runs: 2 to 3 s each on 4 vCPUs (AMD EPYC), summing to 32 s.", "Its runs, timed or not, include those on the perfect crystal, and any on an element, but not those behind its hull of competing phases."]}}